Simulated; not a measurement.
{"formula": "CaAuF4", "space_group": "I4/mcm", "property": "Mössbauer parameters", "of": {"nucleus": "197Au"}, "method": {"name": "r²SCAN", "program": "dft", "known_error": "Those of linear gold(I) were 11 to 38% too small, and those of square-planar gold(III) up to 1.9 mm/s off, most of all where the measured one is near zero. These runs use the DFT code's usual PAW data, as the ground state did."}, "notes": ["The hyperfine field rests on the calculated magnetic order, leaves out its orbital and dipolar parts, which can be as large, and isn't given as a value. It has hardly been tested at this nucleus, and may be several times off.", "Spin–orbit coupling is left out, which can move the gradients at and beside Au. In our tests it moved some heavy elements' by next to nothing, and Bi's in Bi₂Se₃ by over half.", "The gradients are those of the magnetic state, whose order, uneven filling of the orbitals or slight distortion can give a site a gradient or an asymmetry that the structure's symmetry forbids.", "The line was fitted to shifts from −1.47 to +2.45 mm/s, so one outside that range may be further off.", "The remaining notes are on the crystal's structure and ground state.", "With spin–orbit coupling a gap in r²SCAN is usually too narrow, so it needn't be nearer the real one than the gap without.", "r²SCAN can choose the wrong magnetic order, or give one to a crystal that really has none."], "caution": "The crystal's structure or ground state is in some doubt; see the notes after the results.", "values": {"sites": {"Au": {"isomer_shift_mm_per_s": null, "quadrupole_splitting_mm_per_s": -0.73, "Vzz_1e21_V_per_m2": -6.27, "asymmetry": 0.76, "Vzz_axis": "at right angles to c", "contact_hyperfine_field_T": null}}}, "structure": {"cell": {"a": 5.525, "c": 11.099}, "sites": [["Ca", "4a", 0, 0, 0.25], ["Au", "4d", 0, 0.5, 0], ["F", "16l", 0.1859, 0.6859, 0.1388]], "relaxed_in": "r²SCAN", "starting_structure": "a calculated one from the Alexandria database"}, "ground_state": {"method": "r²SCAN", "program": "dft", "energy_above_hull_meV_per_atom": 63, "magnetic_order": "antiferromagnetic"}, "notes_on_the_results": {"notes": ["The parameters are for atoms at rest. Velocities are for the γ ray of 77.3 keV. The splitting has the sign of eQVzz, for the ground level's tabulated quadrupole moment Q of +547 mb (Stone, IAEA, INDC(NDS)-0833, 2021).", "At Au the isomer shift comes out as −4.82 mm/s.", "At Au the calculation gives a contact hyperfine field of size 175.3 T.", "By Löwdin's projections in the DFT code, Au's d orbitals hold 9.24 electrons, and dxy + dx²−y² − (dxz + dyz)/2 − dz² is −0.56, with z along the axis of Vzz. These counts move charge from anions to cations, so they compare only between sites with like neighbours, and to about 0.03 electron. A positive imbalance makes Vzz more positive, but uneven p orbitals, which aren't counted, often outweigh it.", "The isomer shift is against a source in Pt, from the density at the nucleus by a straight line that is fitted to the measured shifts of 12 sites. It misses those by nearly a fifth of their range, so the shift isn't given as a value.", "The remaining notes are on the crystal's structure and ground state.", "Without a U, the gap in r²SCAN of a compound with moments on an open d shell can be several times too narrow."]}, "run_times": {"this_property": ["r²SCAN single point with electric field gradients (24 atoms, 128 k-points, spin-polarised): 53 s on 4 vCPUs (Intel Xeon).", "r²SCAN single point (24 atoms, 128 k-points, spin-polarised): 30 s on 16 vCPUs (AMD EPYC).", "Together these used 12 vCPU-minutes."]}}